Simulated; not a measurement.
{"formula": "VMn4Zn10", "space_group": "C2/m", "property": "magnetic ground state among collinear orders", "method": {"name": "r²SCAN", "program": "dft", "known_error": "On metals of V to Ni other than oxides and halides in our tests, it told rightly whether a magnet has a net moment or is an antiferromagnet in 82 of 96, made strong magnets' net moments 14% too large on average, and gave moments to 13 of 22 that have no magnetic order. Its competing phases and elements may have used any of our builds. Put on one zero, their energies agreed within 0.13 meV per atom in nine of ten, but about one magnetic run in fifty ended in another state."}, "notes": ["The moments are spins alone, and a site's is that within a sphere whose radius is about 0.4 of its atom's shortest bond.", "A label such as Mn1 counts that element's sites, in the structure's order.", "Plain r²SCAN's moments in the antiferromagnetic metals that we tested were about right where the measured ones are large, but 1 to 2 μB too high where those are about 2 μB or less. Plain r²SCAN also gives moments, small or large, to many metals that have no magnetic order."], "caution": "Some of these results are doubtful; see the notes after them.", "values": {"magnetic_order": "antiferromagnetic", "kind_of_order_is_decided_in_this_method": true, "net_moment_μB_per_formula_unit": 0.0, "site_moments_μB": {"V": [2.36, -2.36], "Mn1": [3.8, -3.8], "Mn2": [3.86, -3.86]}, "list_of_orders": [{"order": "the ground state's order (spins opposed in none of the Mn1–Mn2 pairs at 2.74 Å, none of the Mn2–Mn2 pairs at 2.76 Å, all of the Mn1–V pairs at 2.80 Å and all of the Mn1–Mn1 pairs at 4.22 Å)", "energy_meV_per_magnetic_atom": -88}, {"order": "spins opposed in none of the Mn1–Mn2 pairs at 2.74 Å, none of the Mn2–Mn2 pairs at 2.76 Å, all of the Mn1–V pairs at 2.80 Å and half of the Mn1–Mn1 pairs at 4.22 Å", "energy_meV_per_magnetic_atom": -79}, {"order": "spins opposed in none of the Mn1–Mn2 pairs at 2.74 Å, all of the Mn2–Mn2 pairs at 2.76 Å, all of the Mn1–V pairs at 2.80 Å and all of the Mn1–Mn1 pairs at 4.22 Å", "energy_meV_per_magnetic_atom": -68}, {"order": "spins opposed in all of the Mn1–Mn2 pairs at 2.74 Å, all of the Mn2–Mn2 pairs at 2.76 Å, all of the Mn1–V pairs at 2.80 Å and none of the Mn1–Mn1 pairs at 4.22 Å", "energy_meV_per_magnetic_atom": -65}, {"order": "Mn opposed to V (spins opposed in none of the Mn1–Mn2 pairs at 2.74 Å, none of the Mn2–Mn2 pairs at 2.76 Å, all of the Mn1–V pairs at 2.80 Å and none of the Mn1–Mn1 pairs at 4.22 Å)", "energy_meV_per_magnetic_atom": -37}, {"order": "parallel spins", "energy_meV_per_magnetic_atom": 0}]}, "structure": {"cell": {"a": 11.773, "b": 7.363, "c": 5.048, "beta": 101.77}, "sites": [["V", "2a", 0, 0, 0], ["Mn", "4i", 0.195, 0, 0.7984], ["Mn", "4i", 0.4002, 0, 0.5988], ["Zn", "4h", 0, 0.1692, 0.5], ["Zn", "8j", 0.0988, 0.3346, 0.9035], ["Zn", "8j", 0.201, 0.1671, 0.3009]], "relaxed_in": "r²SCAN", "starting_structure": "a calculated one from the Alexandria database"}, "ground_state": {"method": "r²SCAN", "program": "dft", "energy_above_hull_meV_per_atom": 20}, "notes_on_the_results": {"notes": ["By their coarse meshes of k-points, the list's energies can be several meV off.", "Spins are opposed in all of the Mn1–V pairs at 2.69 Å and in none of the Mn2–Mn2 pairs at 2.73 Å.", "This is the lowest state found from 30 collinear starts. The list's distances and energies, per V or Mn atom, are from rougher runs with fewer k-points, on the structure relaxed from parallel spins. With the two compared states relaxed and with the full k-points, this state lies 104 meV per V or Mn atom below parallel spins. The list leaves out further states, from −27 up.", "By our own fit to the orders' energies, the couplings compete. So a non-collinear order, which this search leaves out, is likely to be lower."]}}